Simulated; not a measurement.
{"series": "Ru(acac)2* → Ru(acac)* + acac* (acac is acetylacetonate, C5H7O2) on RuAl(100)", "what_changes": "the layer that covers the face", "about": "These values are gathered from the members' own records, and the series may have further members that aren't given here. A pair of members is compared in the methods that have both. The methods disagree on it if two put it in opposite orders, each by more than any stated margin, and it's otherwise too close to tell if one is within that margin. Signs are counted likewise. A percentage is null where the mean size is within the margin. Agreement between methods doesn't show that they're right.", "quantities": [{"quantity": "the top above the reactants, in eV", "methods_and_checks": ["Plane-wave PAW DFT. rev-vdW-DF2 made the structures and vibrations, from starts that learned potentials proposed, and r²SCAN+rVV10, optB88-vdW and RPBE are single points on those structures. optB88-vdW is close kin to rev-vdW-DF2, so their agreement shows little. RPBE has no dispersion, so it binds large fragments too weakly, to the slab and to each other. A star marks what is adsorbed. Energies are electronic, with no zero-point energy unless they say so. PET-MAD ran with D3 dispersion. A covered cell keeps its whole layer, and no barrier to getting through that is counted. Against 15 barriers of small molecules on Ru, Rh, Ir and NiAl, derived from measurements (three are those of functionals that match molecular beams, one of them RPBE), the mean absolute error was 0.41 eV (46% of the mean size) in rev-vdW-DF2, 0.50 (55%) in r²SCAN+rVV10, 0.35 (39%) in optB88-vdW and 0.16 (18%) in RPBE. On average rev-vdW-DF2 put the 7 from the gas 0.56 eV (77%) too low, the 5 splittings on the surface 0.29 eV (31%) too low and the 3 recombinations 0.28 eV (22%) too high. In rev-vdW-DF2, 29 differences between them of over 0.2 eV (0.87 on average) were 58% off, and 86% had the right sign. So rev-vdW-DF2 missed our pass mark (0.2 eV and 25%, with differences under 50% off and 85% right in sign). RPBE met it. Trends between faces are barely tested. No measured case had a halogen, a precursor or a large ligand, or was on Mo or a silicide. That check is of clean faces. Among spectators only two values were checked, water's binding among O on Ru and CO's barrier to burning among O on Rh (with 0.44 of a layer, against the measured 0.5), and the mean absolute error was 0.18 eV (20% of the mean size) in rev-vdW-DF2, 0.33 (37%) in r²SCAN+rVV10, 0.18 (21%) in optB88-vdW and 0.27 (30%) in RPBE. These are too few for a pass."], "members": [{"member": "none", "rev-vdW-DF2": 0.88, "r²SCAN+rVV10": 0.9, "optB88-vdW": 0.88, "RPBE": 0.66}, {"member": "Al*, 12 in the cell, or 7.4 a nm²", "note": "Its own record lists doubts.", "rev-vdW-DF2": 0.38, "r²SCAN+rVV10": 0.45, "optB88-vdW": 0.38, "RPBE": 0.14}], "agreement": {"margin": 0.05, "all methods but RPBE": {"on_each_member's_sign": {"agree": 2, "disagree": 0}, "on_each_pair's_order": {"agree": 1, "disagree": 0}}, "all methods": {"on_each_member's_sign": {"agree": 2, "disagree": 0}, "on_each_pair's_order": {"agree": 1, "disagree": 0}}, "r²SCAN+rVV10 against rev-vdW-DF2": {"on_each_member's_sign": {"agree": 2, "disagree": 0}, "on_each_pair's_order": {"agree": 1, "disagree": 0}, "mean_difference": 0.045, "mean_absolute_difference_as_percent_of_the_mean_size": 7.1, "mean_absolute_difference_in_changes_between_members_as_percent_of_their_mean_size": 10.0}, "optB88-vdW against rev-vdW-DF2": {"on_each_member's_sign": {"agree": 2, "disagree": 0}, "on_each_pair's_order": {"agree": 1, "disagree": 0}, "mean_difference": 0.0, "mean_absolute_difference_as_percent_of_the_mean_size": 0.0, "mean_absolute_difference_in_changes_between_members_as_percent_of_their_mean_size": 0.0}, "RPBE against rev-vdW-DF2": {"on_each_member's_sign": {"agree": 2, "disagree": 0}, "on_each_pair's_order": {"agree": 1, "disagree": 0}, "mean_difference": -0.23, "mean_absolute_difference_as_percent_of_the_mean_size": 36.5, "mean_absolute_difference_in_changes_between_members_as_percent_of_their_mean_size": 4.0}}}]}